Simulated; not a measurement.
{"formula": "Ag2BiMnS4", "space_group": "Pmn2_1", "property": "electric field gradients and quadrupole couplings", "method": {"name": "r²SCAN", "program": "dft", "known_error": "In our tests on 74 crystals, none a known magnet or with a U, 83 quadrupole couplings lay typically 10% from the measured ones, but small ones can be far off, and in four salts with nearly degenerate d orbitals Fe's Mössbauer splittings were mostly 1.6 to 3 times too large."}, "notes": ["The gradients are for atoms at rest. Vzz is the tensor's principal value of largest size. A coupling is the size of eQVzz/h, for the isotope's tabulated quadrupole moment Q (Stone, IAEA, INDC(NDS)-0833, 2021, and for Bi arXiv:2503.19488). A site's number counts its element's sites in the structure's order. The gradients are calculated with harder PAW data than usual, which can change the gradients at elements other than Bi by about a tenth.", "Spin–orbit coupling is left out, which can move the gradients at and beside Bi. In our tests it moved some heavy elements' by next to nothing, and Bi's in Bi₂Se₃ by over half.", "The gradients are those of the magnetic state, whose order, uneven filling of the orbitals or slight distortion can give a site a gradient or an asymmetry that the structure's symmetry forbids. Where it makes a site's atoms differ, the largest is given. An NQR line leaves out the hyperfine field of that order, which would split it.", "The remaining notes are on the crystal's structure and ground state.", "Without a U, r²SCAN can turn an insulating sulfide or selenide with moments into a metal, as r²SCAN did GaV₄S₈ in our tests, though most such metals had no gap in HSE06 either.", "r²SCAN can give a metal moments that are too large, or that the real one lacks, and can choose the wrong order."], "caution": "Some of these results are doubtful; see the notes after them.", "structure": {"cell": {"a": 8.552, "b": 6.875, "c": 6.606}, "sites": [["Ag", "4b", 0.2511, 0.1829, 0], ["Bi", "2a", 0, 0.2985, 0.4945], ["Mn", "2a", 0, 0.6719, 0.0068], ["S", "2a", 0, 0.352, 0.8878], ["S", "2a", 0, 0.6553, 0.3648], ["S", "4b", 0.2129, 0.8341, 0.88]], "relaxed_in": "r²SCAN", "starting_structure": "a calculated one from the Alexandria database"}, "values": {"sites": {"Ag": {"Vzz_1e21_V_per_m2": 3.21, "asymmetry": 0.29}, "Bi": {"Vzz_1e21_V_per_m2": -3.71, "asymmetry": 0.86, "Vzz_axis": "along b", "isotope": "209Bi", "quadrupole_coupling_size_MHz": 37.9, "highest_NQR_line_MHz": 5.92}, "Mn": {"Vzz_1e21_V_per_m2": 0.45, "asymmetry": 0.41, "isotope": "55Mn", "quadrupole_coupling_size_MHz": 3.59, "highest_NQR_line_MHz": 1.04}, "S1": {"Vzz_1e21_V_per_m2": 8.64, "asymmetry": 0.13, "isotope": "33S", "quadrupole_coupling_size_MHz": 14.5, "highest_NQR_line_MHz": 7.27}, "S2": {"Vzz_1e21_V_per_m2": 9.14, "asymmetry": 0.05, "isotope": "33S", "quadrupole_coupling_size_MHz": 15.3, "highest_NQR_line_MHz": 7.67}, "S3": {"Vzz_1e21_V_per_m2": 6.29, "asymmetry": 0.04, "isotope": "33S", "quadrupole_coupling_size_MHz": 10.6, "highest_NQR_line_MHz": 5.28}}}, "ground_state": {"method": "r²SCAN", "program": "dft", "energy_above_hull_meV_per_atom": 89, "magnetic_order": "ferromagnetic"}, "notes_on_the_results": {"notes": ["By Löwdin's projections, Bi's p orbital along the axis of Vzz holds 0.74 electrons, and the two across it 0.74 each on average. These counts move charge from anions to cations, so they compare only between sites with like neighbours, and to about 0.03 electron. In our tests an imbalance of under 0.2 electron followed the gradient poorly.", "At Ag, Mn, S1, S2 and S3, a coarser mesh of k-points may change the gradient by up to a quarter, or by 0.04 × 10²¹ V/m² where it is small.", "Where the asymmetry is near 1, Vzz's sign and axis say little."]}, "run_times": {"this_property": ["r²SCAN single point with electric field gradients, 2 runs (16 atoms, spin-polarised, 800 eV cutoff): 3.8 min (240 k-points) and 6.9 min (490 k-points) on 16 vCPUs (AMD EPYC).", "r²SCAN single point (16 atoms, 240 k-points, spin-polarised): 86 s on 16 vCPUs (AMD EPYC).", "Together these used 3.2 vCPU-hours."]}}